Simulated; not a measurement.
{"formula": "YSi2", "space_group": "I4_1/amd", "property": "core-level shift in X-ray photoemission", "of": {"line": "Si 2p", "reference": "silicon, in space group 227"}, "method": {"name": "r²SCAN without spin–orbit coupling, with a core electron lifted to the Fermi level on one atom in a supercell of 54 atoms, and the valence electrons relaxed (ΔSCF). Our own script subtracts the reference crystal's result", "program": "VASP 6.6.1, with our DFT code and pydefect 0.10.1 for a charged supercell's images", "known_error": "In our tests on 43 lines of metals it missed the measured shifts by 0.3 eV on average, and Pd's and Pt's in intermetallics were about 0.6 too high."}, "notes": ["The reference is counted from its valence band's top, so the shift is higher than it would be from its Fermi level, by up to its gap. The reference's hole is corrected for its periodic images, and that is subtracted with it.", "A positive shift is a higher binding energy than the reference's. The initial-state part is from the level's depth in the ground state, and the screening part is positive where the hole is screened less well than in the reference. Satellites, vibrations and surfaces are left out.", "The level's depth is from the crystal's own cell, and the screening part from two runs of the supercell with the same settings, with the hole and without. There the hole's atom is a species of its own, and the others may have softer PAW files.", "The reference was calculated at its measured structure."], "caution": "The crystal's structure or ground state is in some doubt; see the notes after the results.", "values": {"binding_energy_from_the_fermi_level_eV": 99.06, "binding_energy_shift_eV": 0.27, "initial_state_part_eV": 0.82, "screening_part_eV": -0.55, "counted_from": "the Fermi level", "reference_counted_from": "the valence band's top"}, "structure": {"origin_choice": 2, "cell": {"a": 4.01, "c": 14.326}, "sites": [["Y", "4a", 0, 0.75, 0.125], ["Si", "8e", 0, 0.25, 0.2922]], "relaxed_in": "r²SCAN", "starting_structure": "a calculated one from the Materials Project"}, "ground_state": {"method": "r²SCAN", "program": "our DFT code", "energy_above_hull_meV_per_atom": 78, "magnetic_order": "none"}, "notes_on_the_results": {"notes": ["The remaining notes are on the crystal's structure and ground state.", "Learned potentials relaxed some other structures of this formula and put them higher, and DFT didn't calculate them, so one may still be lower."]}, "run_times": {"this_property": ["Our DFT code, r²SCAN DFPT permittivity and Born charges with their ground state (2 atoms, 9×9×9 k-mesh, 10×10×10 k-mesh for the field's response in a reduced basis): 9 s on 4 vCPUs (Intel Xeon).", "pydefect, image-charge correction: 2 s on 4 vCPUs (AMD EPYC).", "Its runs, timed or not, include those on its reference."]}}